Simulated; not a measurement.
{"formula": "MnAu6Al2", "space_group": "C2/m", "property": "electric field gradients and quadrupole couplings", "method": {"name": "r²SCAN", "program": "dft", "known_error": "These runs use the DFT code's usual PAW data, as the ground state did."}, "notes": ["The gradients are for atoms at rest. Vzz is the tensor's principal value of largest size. A coupling is the size of eQVzz/h, for the isotope's tabulated quadrupole moment Q (Stone, IAEA, INDC(NDS)-0833, 2021). A site's number counts its element's sites in the structure's order.", "Spin–orbit coupling is left out, which can move the gradients at and beside Au. In our tests it moved some heavy elements' by next to nothing, and Bi's in Bi₂Se₃ by over half.", "The gradients are those of the magnetic state, whose order, uneven filling of the orbitals or slight distortion can give a site a gradient or an asymmetry that the structure's symmetry forbids. Where it makes a site's atoms differ, the largest is given. An NQR line leaves out the hyperfine field of that order, which would split it.", "The remaining notes are on the crystal's structure and ground state.", "r²SCAN can give a metal moments that are too large, or that the real one lacks, and can choose the wrong order."], "caution": "Some of these results are doubtful; see the notes after them.", "structure": {"cell": {"a": 8.982, "b": 4.721, "c": 8.316, "beta": 122.32}, "sites": [["Mn", "2a", 0, 0, 0], ["Au", "4i", 0.0354, 0, 0.3552], ["Au", "4i", 0.331, 0, 0.3244], ["Au", "4i", 0.3255, 0, 0.9709], ["Al", "4i", 0.3556, 0, 0.6781]], "relaxed_in": "r²SCAN", "starting_structure": "a calculated one from the Open Quantum Materials Database"}, "values": {"sites": {"Mn": {"Vzz_1e21_V_per_m2": -1.69, "asymmetry": 0.95, "isotope": "55Mn", "quadrupole_coupling_size_MHz": 13.4, "highest_NQR_line_MHz": 3.58}, "Au1": {"Vzz_1e21_V_per_m2": -13.9, "asymmetry": 0.18, "Vzz_axis": "towards a neighbouring Au", "isotope": "197Au", "quadrupole_coupling_size_MHz": 184, "highest_NQR_line_MHz": 92.6}, "Au2": {"Vzz_1e21_V_per_m2": -11.7, "asymmetry": 0.45, "Vzz_axis": "at 41° to its shortest bond (to Mn)", "isotope": "197Au", "quadrupole_coupling_size_MHz": 155, "highest_NQR_line_MHz": 80.2}, "Au3": {"Vzz_1e21_V_per_m2": -10.8, "asymmetry": 0.59, "Vzz_axis": "at 46° to its shortest bond (to Al)", "isotope": "197Au", "quadrupole_coupling_size_MHz": 142, "highest_NQR_line_MHz": 75.1}, "Al": {"Vzz_1e21_V_per_m2": 0.75, "asymmetry": 0.81, "isotope": "27Al", "quadrupole_coupling_size_MHz": 2.64, "highest_NQR_line_MHz": 0.721}}}, "ground_state": {"method": "r²SCAN", "program": "dft", "energy_above_hull_meV_per_atom": 4, "magnetic_order": "antiferromagnetic"}, "notes_on_the_results": {"notes": ["By Löwdin's projections in the DFT code, Au1's d orbitals hold 9.66 electrons, and dxy + dx²−y² − (dxz + dyz)/2 − dz² is 0.00, with z along the axis of Vzz; Au2's d orbitals hold 9.68 electrons, and dxy + dx²−y² − (dxz + dyz)/2 − dz² is +0.03, with z along the axis of Vzz; Au3's d orbitals hold 9.69 electrons, and dxy + dx²−y² − (dxz + dyz)/2 − dz² is +0.01, with z along the axis of Vzz. These counts move charge from anions to cations, so they compare only between sites with like neighbours, and to about 0.03 electron. A positive imbalance makes Vzz more positive, but uneven p orbitals, which aren't counted, often outweigh it.", "The gradient at Au1, Au2 and Au3 is less sure than the known error says. Those of linear gold(I) were 11 to 38% too small, and those of square-planar gold(III) up to 1.9 mm/s off, most of all where the measured one is near zero.", "At Mn and Al, a coarser mesh of k-points may change the gradient by up to a quarter, or by 0.04 × 10²¹ V/m² where it is small.", "Where the asymmetry is near 1, Vzz's sign and axis say little."]}, "run_times": {"this_property": ["r²SCAN single point with electric field gradients (18 atoms, 720 k-points, spin-polarised): 4.2 min on 16 vCPUs (Intel Xeon).", "r²SCAN single point with electric field gradients on a coarser k-mesh as a check (18 atoms, 324 k-points, spin-polarised): 76 s on 16 vCPUs (Intel Xeon).", "r²SCAN single point (18 atoms, 324 k-points, spin-polarised): 71 s on 16 vCPUs (AMD EPYC).", "Together these used 1.8 vCPU-hours."]}}